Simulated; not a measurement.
{"formula": "VAl3", "space_group": "I4/mmm", "property": "relaxed structure and ground state", "method": {"name": "vdW-DF3-opt2", "program": "VASP 6.6.1", "in_general": "The crystal is relaxed with density functional theory in VASP, a plane-wave PAW code, using vdW-DF3-opt2, a nonlocal van der Waals functional, with spin. DFT starts from a learned potential's guess (PET-MAD or PET-OMat) where that lies near the starting structure, and from the starting structure too where the guess goes far. A few collinear magnetic orders are tried wherever a moment survives, and the relaxation keeps the starting symmetry unless such an order lowers it. All this is at 0 K, for perfectly ordered crystals, without zero-point energy, spin–orbit coupling or a Hubbard U. VASP gives the energies, forces and stresses, and our own optimiser moves the atoms and the cell, with the stress corrected for the finite cutoff."}, "structure": {"cell": {"a": 3.75, "c": 8.278}, "sites": [["V", "2a", 0, 0, 0], ["Al", "2b", 0, 0, 0.5], ["Al", "4d", 0, 0.5, 0.25]], "relaxed_in": "vdW-DF3-opt2", "starting_structure": "a calculated one from the Materials Project", "before_relaxation": {"space_group": "I4/mmm", "cell": {"a": 3.741, "c": 8.238}, "sites": [["V", "2a", 0, 0, 0], ["Al", "2b", 0, 0, 0.5], ["Al", "4d", 0, 0.5, 0.25]]}}, "values": {"volume_Å3_per_atom": 14.55, "density_g_per_cm3": 3.76, "formation_energy_eV_per_atom": -0.285, "band_gap_eV": 0.0, "magnetic_order": "none"}, "notes_on_the_results": {"notes": ["Relaxed VAl₃: space group I4/mmm, 4 atoms in the primitive cell, 14.55 Å³ per atom, 3.76 g/cm³", "Neighbours: V has 12 Al (4 at 2.65 and 8 at 2.79 Å) [cuboctahedron]. Al1 has 4 V at 2.65 Å and 8 Al at 2.79 Å [cuboctahedron]. Al2 has 8 Al (4 at 2.65 and 4 at 2.79 Å) and 4 V at 2.79 Å [cuboctahedron]. The shortest V–V distance is 3.75 Å.", "Formation energy: −0.285 eV per atom, from bcc V (space group Im-3m) and fcc Al (space group Fm-3m).", "Magnetism: no moments. No lower state came from starting with parallel or opposed spins.", "Band gap (vdW-DF3-opt2): none, as the valence and conduction bands overlap, by at least 0.15 eV. The density of states at the Fermi level, averaged over about 0.1 eV, is 0.20 per eV per atom."]}, "run_times": {"this_calculation": ["VASP, vdW-DF3-opt2 single point, 11 runs (light settings): from 16 s (4 atoms, 400 k-points) to 71 s (8 atoms, 256 k-points, spin-polarised) on 16 vCPUs, summing to 5.8 min.", "The learned potential PET-OMat, finite-difference Hessian to precondition DFT's relaxation, 3 runs (4 atoms): 12 to 14 s each on 4 vCPUs (AMD EPYC), summing to 38 s.", "VASP, vdW-DF3-opt2 relaxation, 3 runs (4 atoms, 3 steps): from 32 s (147 k-points) to 1.7 min (2,025 k-points) on 16 vCPUs (AMD EPYC), summing to 3.2 min.", "VASP, vdW-DF3-opt2 single point with band energies (4 atoms, 864 k-points, bands at 792 k-points): 98 s on 16 vCPUs (AMD EPYC).", "Together these used 2.9 vCPU-hours."]}}